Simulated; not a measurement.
{"formula": "CrAu14Sn", "space_group": "Amm2", "property": "orbital make-up of the electronic states", "method": {"name": "r²SCAN, with Löwdin's projections of the states", "program": "our DFT code", "known_error": "In our tests on 61 crystals, our DFT code and VASP agreed within 0.05 eV on a centre and 1 point on a share nine times in ten, but another choice of orbitals often changes a share by 10 to 60% of itself, and typically moves a centre by 0.1 eV, or by 0.3 for an early metal's d and 0.7 for a metal's p."}, "notes": ["Our DFT code projects the states on free atoms' orbitals, made orthogonal by Löwdin's method, and our own script averages over energy, so counts and shares are approximate.", "A shell's centre is the mean energy of the middle 80% of its filled states, over all its element's atoms, and its marks are the means around their 10% and 90% points. Its count includes its share of the bonds, so a formally empty shell has one too.", "Energies are from the Fermi level, and states are counted down to −12 eV, or −17 for Cr 3d, Sn 5s and Sn 5p. A shell may have gaps between its marks, so its centre is a mean and needn't be a level. Weight in a distant band can pull a mark far out, and the centre too.", "Densities of states are of both spins, and are converged to about 5%, except beside narrow peaks and in dips. Those at the Fermi level are averaged over about 0.1 eV, so beside a steep edge they take in its tail.", "These states are calculated without spin–orbit coupling, which would split Au 5d and Sn 5p.", "The remaining notes are on the crystal's structure and ground state.", "r²SCAN puts the magnetic metals Cr, Fe and Co too low in energy beside many of their compounds, so one that has been made can seem unstable, most of all where that element is among its competing phases.", "A non-collinear magnetic order, of which none was calculated, may be lower.", "r²SCAN can give a metal moments that are too large, or that the real one lacks, and can choose the wrong order."], "caution": "Some of these results are doubtful; see the notes after them.", "structure": {"cell": {"a": 9.611, "b": 5.875, "c": 10.054}, "sites": [["Cr", "2a", 0, 0, 0], ["Au", "2b", 0.5, 0, 0.1562], ["Au", "2b", 0.5, 0, 0.6571], ["Au", "4c", 0.2471, 0, 0.8284], ["Au", "4c", 0.2544, 0, 0.326], ["Au", "4d", 0, 0.248, 0.251], ["Au", "4e", 0.5, 0.2489, 0.9073], ["Au", "8f", 0.2486, 0.2469, 0.0765], ["Sn", "2a", 0, 0, 0.5012]], "relaxed_in": "r²SCAN", "starting_structure": "a calculated one from the Alexandria database"}, "values": {"filled_shells": {"Cr 3d": {"electrons_per_atom": 5.0, "centre_eV": -1.67, "lower_mark_eV": -4.7, "upper_mark_eV": -0.7}, "Au 5d": {"electrons_per_atom": 9.8, "centre_eV": -4.39, "lower_mark_eV": -6.4, "upper_mark_eV": -2.4}, "Sn 5s": {"electrons_per_atom": 1.6, "centre_eV": -7.72, "lower_mark_eV": -10.2, "upper_mark_eV": -1.4}, "Sn 5p": {"electrons_per_atom": 2.9, "centre_eV": -4.33, "lower_mark_eV": -7.4, "upper_mark_eV": -0.6}}, "states_at_the_fermi_level_per_eV_per_atom": 0.33, "mean_states_per_eV_per_atom_in_ranges_from_the_fermi_level": {"−1.5 to 0 eV": 0.43, "−0.3 to 0 eV": 0.34, "0 to 0.3 eV": 0.32, "0 to 1.5 eV": 0.29}, "shares_at_the_fermi_level_percent": {"Au 5d": 25, "Sn 5p": 10, "Cr 3d": 10, "Sn 5s": 2, "the rest": 53}, "states_at_the_fermi_level_per_eV_per_atom_of_its_element": {"Cr 3d": 0.52, "Au 5d": 0.094, "Sn 5s": 0.093, "Sn 5p": 0.53}}, "ground_state": {"method": "r²SCAN", "program": "our DFT code", "energy_above_hull_meV_per_atom": 37, "magnetic_order": "antiferromagnetic"}, "notes_on_the_results": {"notes": ["Within 1.5 eV of the Fermi level the density of states, per eV and atom and averaged over about 0.1 eV, is highest (0.62) at −1.35 eV. Within 1.5 eV of the Fermi level it is lowest (0.28) at +0.85 eV.", "The rest of the states lies in shells that aren't named, such as most elements' outer s, or in no orbital, as between the atoms. At the Fermi level it is so large that the named shells are a poor description. Most metals' empty p shells aren't projected on, so their neighbours' counts and shares take in part of that weight.", "The remaining notes are on the crystal's structure and ground state.", "In its magnetic order, a distortion strains the crystal by up to 0.4% and shifts atoms by up to 0.01 Å, which is averaged out in the structure that is given."]}, "run_times": {"this_property": ["Our DFT code, r²SCAN single point with density of states (32 atoms, 7×7×7 k-mesh, 12×12×12 k-mesh for the density of states, spin-polarised): 2.2 h on 16 vCPUs (Intel Xeon)."]}}